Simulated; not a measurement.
{"formula": "FrNdZnSe3", "space_group": "Cmcm", "property": "refractive index and optical absorption", "method": {"name": "r²SCAN+rVV10 by independent particles, moved to HSE06's gap, without excitons, local fields, phonons or spin–orbit coupling", "program": "our DFT code", "known_error": "We have no test with 4f electrons held in the core, and in our tests on 54 other crystals with direct gaps over 1.2 eV, it missed the refractive index measured below the gap by 3% on average."}, "notes": ["The 4f electrons of Nd are held in the core, so every transition from or to them is missing, and the real crystal can absorb light below these onsets.", "The onsets share the error of HSE06's gap. In our tests on six semiconductors with 4f electrons in the core, HSE06's gap was narrower than the measured one, mostly an edge of absorption, by 0.35 eV on average and by up to 0.6.", "The remaining notes are on the crystal's structure and ground state.", "Nearly all the compounds of Fr from which the hull is built are copies of like elements' compounds, so a missing competing phase is likelier than usual.", "Nd is calculated as trivalent, with its 4f electrons held in the core, so their moment and levels are left out. Its PAW file is pslibrary's, regenerated with an added f projector that was set by agreement with VASP.", "The gap in r²SCAN+rVV10 is usually too narrow, but the 4f levels that are left out, above all Pr's and Tb's, can really lie inside a wide gap, and make the real one narrower still.", "With spin–orbit coupling a gap in r²SCAN+rVV10 is usually too narrow, so it needn't be nearer the real one than the gap without.", "The ground state's values with spin–orbit coupling are our DFT code's without it, plus the changes that VASP finds in r²SCAN, since our DFT code can't add it with our PAW files that hold 4f electrons in the core."], "caution": "The crystal's structure or ground state is in some doubt; see the notes after the results.", "values": {"refractive_index_at_long_wavelengths": 2.31, "electronic_permittivity": 5.35, "refractive_index_at_589_nm": 2.46, "refractive_index_at_589_nm_by_polarisation": {"along a": 2.5, "along b": 2.36, "along c": 2.51}, "birefringence_at_long_wavelengths": 0.118, "birefringence_at_589_nm": 0.153, "abbe_number": 11, "onset_of_direct_absorption_at_1_per_μm_eV": 3.02, "onset_above_band_gap_eV": 0.16, "onset_of_direct_absorption_at_10_per_μm_eV": 3.48, "direct_absorption_at_589_nm_per_μm": 0, "efficiency_of_an_ideal_solar_cell_0.5_μm_thick_by_direct_absorption_percent": 4.3}, "structure": {"cell": {"a": 4.237, "b": 16.081, "c": 11.236}, "sites": [["Fr", "4c", 0, 0.2605, 0.25], ["Nd", "4a", 0, 0, 0], ["Zn", "4c", 0, 0.5412, 0.25], ["Se", "4c", 0, 0.9479, 0.25], ["Se", "8f", 0, 0.3802, 0.5649]], "relaxed_in": "r²SCAN+rVV10", "starting_structure": "a guess, made by putting other elements into another crystal's structure, with its cell estimated from like compounds, by learned potentials and a fit to DFT's volumes"}, "ground_state": {"method": "r²SCAN+rVV10", "program": "our DFT code", "energy_above_hull_meV_per_atom": 0, "magnetic_order_without_4f_moments": "none"}, "notes_on_the_results": {"notes": ["Every transition is moved up by 0.50 eV, which makes the least direct gap 2.86 eV, as in HSE06. That is also its band gap.", "The transition across r²SCAN+rVV10's least direct gap, at Γ, is weak: its Kane energy 2|p|²/m is 0.26 eV, as a mean over polarisations (0.79 along a, 0.00 along b and 0.00 along c). The first transition at that point whose mean Kane energy is 1 eV or more lies 0.13 eV higher.", "The polarisations' onsets lie close together: their spread, from where one reaches 1 per μm to where all do, is 0.06 eV.", "Up to 10 eV, the mean ε₂, smoothed by 0.1 eV, has peaks of 6.4 at 4.4 eV, 6.8 at 5.2 eV and 7.7 at 6.4 eV.", "Sunlight (AM1.5G) offers 2.7 mA/cm² above the band gap of 2.86 eV, of which a film 500 nm thick on a mirror, with no reflection at its front, absorbs 1.8. With only the radiative loss of a perfect absorber with that gap, a film's efficiency would be 4.3%.", "Spin–orbit coupling, which is left out, narrows the least direct gap by an estimated 0.12 eV, and may move the onsets by as much. The Abbe number would be lower, with the edge so near to blue light.", "The remaining notes are on the crystal's structure and ground state.", "The ground state's band edges weren't searched for again with spin–orbit coupling, so its gap with that may be too wide."]}, "run_times": {"this_property": ["Our DFT code, HSE06 single point with band energies (12 atoms, 24 k-points, bands at 2 k-points): 3.0 min on 32 vCPUs (Intel Xeon).", "Our DFT code, r²SCAN+rVV10 single point with independent-particle optics, 2 runs (12 atoms, 81 k-points): 1.8 min (1 k-point for the optics, 34 empty bands) and 24 min (77 empty bands, k·p interpolation between the k-points) on 4 vCPUs (Intel Xeon).", "Together these used 3.3 vCPU-hours."]}}